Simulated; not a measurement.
{"property": "migration barrier, by several methods", "host": "TiO2", "host_structure": "anatase", "defect": "interstitial Ag", "charge": 1, "unpaired_electrons": 0, "definition": "The highest point of the lowest path that was found on which the guest can travel without end in at least one direction, counted from the defect's lowest form (a form is a relaxed local minimum), at a fixed charge and spin. As for diffusion in equilibrium, the path needn't pass through that form, though a guest that starts there has to get out of it first. The guest may take a host atom's site while that atom stays beside it (within 3.3 Å for the lowest form, unless the path has a lower one, and about 4.7 Å on the way, or 0.3 Å more in the larger cell). It leaves out the energy to form the defect, and any trapping at others. That path is r²SCAN's, for travel in all three dimensions. A rough first look in r²SCAN tried the charges +2, +1 and 0, and set aside 0, for which it had no lowest form that held its carriers. This one was taken as the lowest of the rest over part of the gap. It needn't be the stable one at a given Fermi level.", "in_every_method": "The structures are r²SCAN's, in fixed supercells on the host's r²SCAN lattice, and the other methods' values are at those. A method shares the doubts of those that it builds on. There is no zero-point, thermal or spin–orbit term, and the two functionals have no added dispersion term. The values are for supercells with no spin polarisation, and a state with opposite moments on two parts of the defect can be lower. A charged cell has a uniform background, and no correction, which would nearly cancel in a barrier.", "check_against_measurements": "The only measured barriers of interstitials in oxides were of H, Li and He in TiO₂, SnO₂ and In₂O₃. The methods agreed far better with each other than with those. The search can miss a lower form or path, which no later method would mend, and a measured barrier can include trapping or be along a harder direction.", "methods": [{"method": "r²SCAN", "program": "dft", "how": "Plane-wave PAW DFT, on the host's r²SCAN lattice, with the supercell fixed and all atoms free. Forms were relaxed from many starts and joined by climbing-image elastic bands, in r²SCAN at 420 eV, in 96 sites with one mean-value k-point. The search then went on from its low forms and hops in 216 sites with one mean-value k-point. In all it took 41 relaxations and 12 bands in r²SCAN. r²SCAN's barrier is from single points on the deciding structures, at 520 eV with 2×2×2 k-points. Those runs were made earlier, and aren't among the times below.", "known_error": "It missed 5 measured barriers in oxides by 0.42 eV on average (at worst 1.16 too low).", "barrier_eV": 0.83}, {"method": "HSE06", "program": "dft", "how": "r²SCAN's value, plus the change from r²SCAN to HSE06 in self-consistent single points, in 96 sites at 520 eV with one mean-value k-point.", "known_error": "It missed 5 measured barriers in oxides by 0.44 eV on average (at worst 1.17 too low).", "barrier_eV": 0.83}, {"method": "RPA+ on r²SCAN's orbitals", "program": "dft", "how": "r²SCAN's value, plus the change from r²SCAN to exact exchange with random-phase correlation and a local short-range correction, evaluated once on r²SCAN's orbitals. That is for the whole cell of 96 sites at 500 eV, without the cores' correlation, at the one k-point (½, ½, 0).", "known_error": "It missed 5 measured barriers in oxides by 0.47 eV on average (at worst 1.16 too low). Another k-point moved its change by up to 0.24 eV in a test with a small gap, and by 0.03 or less in four others.", "barrier_eV": 0.88, "each_run_with_its_scf": ["29.8 minutes on 32 vCPUs, with 24 GiB", "30.7 minutes on 32 vCPUs, with 24 GiB"]}, {"method": "RPA+ on HSE06's orbitals", "program": "dft", "how": "HSE06's value, plus the change from HSE06 to exact exchange with random-phase correlation and a local short-range correction, evaluated once on HSE06's orbitals. That is for the whole cell of 96 sites at 500 eV, without the cores' correlation, at the one k-point (½, ½, 0).", "known_error": "It missed 5 measured barriers in oxides by 0.47 eV on average (at worst 1.16 too low). Other k-points moved its change by up to 0.05 eV in five hops in Si and Ge.", "barrier_eV": 0.88, "each_run_with_its_scf": ["37.9 minutes on 32 vCPUs, with 34 GiB", "32.1 minutes on 32 vCPUs, with 34 GiB"]}, {"method": "CCSD(T) embedded in RPA+", "program": "dft", "how": "The value in RPA+ on HSE06's orbitals, plus the change when coupled cluster with singles, doubles and perturbative triples replaces it for 58 electrons on and around 1 Ag and 5 O, in the same cell and at the same k-point. It keeps about 8 to 11 virtual natural orbitals for each occupied one, with an MP2 correction for more. The rest of the crystal stays in RPA+.", "known_error": "It missed 5 measured barriers in oxides by 0.46 eV on average (at worst 1.13 too low). A larger region or more virtual orbitals moved it by up to 0.03 eV in five simple closed-shell hops.", "barrier_eV": 0.94, "each_run_with_its_scf_and_rpa": ["69.2 minutes on 32 vCPUs, with 37 GiB", "77.9 minutes on 32 vCPUs, with 37 GiB"]}], "warnings_in_those_runs": {"correlation_precision": "With these settings, the correlated method runs partly below double precision."}, "structures": {"about": "r²SCAN's places in the smaller cell, in Å, of the atoms near the change, at the minimum and then at the saddle, where like atoms are paired by nearness. The saddle needn't lie beside the minimum, so the arrows needn't show a single hop, and an atom's periodic image may be nearer to the guest than the place that is shown. A star marks CCSD(T)'s region.", "unit_cell_ang": [[3.778, 0.0, 0.0], [0.0, 3.778, 0.0], [0.0, 0.0, 9.583]], "supercell_ang": [[-7.556, -7.556, 0.0], [7.556, -7.556, 0.0], [0.0, 7.556, 9.583]], "atoms": ["Ag* 0.00 0.00 0.00 → 0.94 -0.01 -1.17", "O* 2.15 -0.01 0.46 → 2.12 -0.01 0.58", "O* 0.00 -0.01 -2.77 → -0.23 0.00 -2.91", "O* 0.00 2.14 -0.39 → 0.03 2.01 -0.33", "O* 0.00 -2.15 -0.39 → 0.03 -2.02 -0.33", "O* -2.15 0.00 0.46 → -1.79 -0.01 0.43", "O 1.89 1.85 -1.94 → 1.86 2.01 -2.00", "O 1.89 -1.86 -1.94 → 1.86 -2.02 -2.00", "Ti 0.00 -1.94 -2.38 → -0.07 -2.06 -2.48", "Ti 1.98 -1.99 0.03 → 1.96 -2.06 0.15", "Ti 0.00 1.93 -2.38 → -0.07 2.05 -2.48", "Ti 1.98 1.98 0.03 → 1.96 2.05 0.14", "Ti -1.98 1.98 0.03 → -1.84 1.90 0.05", "Ti -1.98 -1.99 0.03 → -1.84 -1.91 0.05", "O 0.00 -0.01 2.83 → 0.01 -0.01 2.83", "Ti 1.94 -0.01 2.44 → 1.92 -0.01 2.44", "Ti -1.94 -0.01 2.44 → -1.90 -0.01 2.42", "O 3.79 -0.01 -2.77 → 3.68 -0.01 -2.76", "O -1.89 1.85 -1.94 → -1.87 1.93 -1.94", "O -1.89 -1.86 -1.94 → -1.87 -1.95 -1.94"]}, "run_times": ["r²SCAN single point, in the DFT code, 2 runs (97 atoms): 13 to 14 s each on 16 vCPUs (AMD EPYC).", "HSE06 single point, in the DFT code, 2 runs (97 atoms): 72 to 82 s each on 16 vCPUs (AMD EPYC).", "RPA+ single point on r²SCAN's orbitals, in the DFT code, 2 runs (97 atoms): 1,789 to 1,845 s each on 32 vCPUs (AMD EPYC).", "RPA+ single point on HSE06's orbitals, in the DFT code, 2 runs (97 atoms): 1,928 to 2,272 s each on 32 vCPUs (AMD EPYC).", "CCSD(T) within RPA+ single point on HSE06's orbitals, in the DFT code, 2 runs (97 atoms): 4,154 to 4,677 s each on 32 vCPUs (AMD EPYC)."]}